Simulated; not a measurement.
{"formula": "Y2ScRh3", "space_group": "P4/mmm", "property": "plasma frequency and Fermi velocity", "method": {"name": "r²SCAN", "program": "The DFT code and BoltzTraP2 26.3.1", "known_error": "In our tests on 28 metals, its plasma frequencies missed the measured ones by 13% in the median and were mostly too high, most of all in the magnets Fe and FeSn, at 1.7 and 2.6 times the measured."}, "notes": ["BoltzTraP2 interpolated the bands from 7714 irreducible k-points. The sums over the Fermi surface are at 300 K, without spin–orbit coupling. The plasma frequency is Drude's, unscreened. All electrons are taken to have one mean free path λ, which isn't calculated. Correlations that make electrons heavier are left out."], "values": {"plasma_frequency_eV": 4.62, "rms_fermi_velocity_1e5_m_per_s": 6.29, "resistivity_times_mean_free_path_1e-16_ohm_m2": 15.6, "lowest_plasma_frequency_eV": 4.45, "highest_plasma_frequency_eV": 4.95, "resistivity_times_mean_free_path_along_best_axis_1e-16_ohm_m2": 13.9, "resistivity_times_mean_free_path_along_worst_axis_1e-16_ohm_m2": 16.6}, "structure": {"cell": {"a": 3.324, "c": 10.198}, "sites": [["Y", "2g", 0, 0, 0.3277], ["Sc", "1a", 0, 0, 0], ["Rh", "1d", 0.5, 0.5, 0.5], ["Rh", "2h", 0.5, 0.5, 0.1512]], "relaxed_in": "r²SCAN", "starting_structure": "a calculated one from the Alexandria database"}, "ground_state": {"method": "r²SCAN", "program": "dft", "energy_above_hull_meV_per_atom": 25, "magnetic_order": "none"}, "notes_on_the_results": {"notes": ["The plasma frequency is 4.45 eV in the ab plane and 4.95 along c, with a root mean square of 4.62. On their own k-mesh, these sums have 0.39 states per eV and atom at the Fermi level.", "The resistivity times λ is 16.6 × 10⁻¹⁶ Ω m² in the ab plane and 13.9 along c, with a harmonic mean of 15.6."]}, "run_times": {"this_property": ["r²SCAN single point with band energies, 2 runs (6 atoms, 392 k-points): 12 s (bands at 72 k-points) and 17 s (bands at 180 k-points) on 4 vCPUs (AMD EPYC).", "r²SCAN single point with band energies, 14 runs (6 atoms, 392 k-points): from 9 s (bands at 320 k-points) to 21 s (bands at 1,543 k-points) on 16 vCPUs (AMD EPYC), summing to 3.0 min.", "BoltzTraP2, band interpolation and Boltzmann transport, 5 runs (6 atoms, 7 bands): from 14 s (72 irreducible k-points) to 1.8 min (2,877 irreducible k-points) on 4 vCPUs (AMD EPYC), summing to 3.0 min.", "BoltzTraP2, band interpolation and Boltzmann transport (6 atoms, 7 bands, 7,714 irreducible k-points): 5.0 min on 32 vCPUs (AMD EPYC).", "Together these used 3.7 vCPU-hours."]}}